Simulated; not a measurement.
{"formula": "IrGe2", "space_group": "C2/m", "property": "surface energy and work function", "of": {"face": "(0 1 0)", "termination": "IrGe2, with IrGe2 at 1.78 Å beneath it as cut"}, "method": {"name": "r²SCAN on a slab", "program": "dft", "known_error": "In our r²SCAN tests, work functions were 0.2 eV too low on average and up to 0.7 (37 faces of 16 crystals), and five elements' mean surface energies within 21% of measurement; compounds' are untested."}, "notes": ["The surface stress is rough: in our test on one face of a metal, it went from 0.8 to 1.9 N/m with the mesh and the thickness.", "The cut breaks 21.7 Ir–Ge (2.49 to 2.77 Å) and 3.6 Ge–Ge (2.72 Å) bonds per nm², for the two new faces together.", "The slab is bare and stoichiometric. A learned potential (PET-OMat) chose its cut and starting positions, from which r²SCAN relaxed it. A reconstruction may have been missed, and no other thickness was tried.", "The values leave out spin–orbit coupling."], "values": {"surface_energy_J_per_m2": 1.47, "work_function_eV": 4.72, "tensile_surface_stress_averaged_over_directions_N_per_m": -0.1, "outer_atoms_move_out_from_slab_middle_A": {"Ge": {"least": -0.13, "greatest": 0.11}, "Ir": -0.26}}, "structure": {"cell": {"a": 8.584, "b": 3.571, "c": 7.456, "beta": 120.45}, "sites": [["Ir", "4i", 0.1552, 0, 0.2022], ["Ge", "4i", 0.1569, 0, 0.5479], ["Ge", "4i", 0.4062, 0, 0.1104]], "relaxed_in": "r²SCAN", "starting_structure": "a calculated one from the Alexandria database", "slab": {"atoms": 36, "thickness_A": 10.7, "surface_cell": {"a": 7.46, "b": 8.03, "gamma": 67.2}}}, "ground_state": {"method": "r²SCAN", "program": "dft", "energy_above_hull_meV_per_atom": 39, "magnetic_order": "none"}, "notes_on_the_results": {"notes": ["Another cut of this face gives 1.34 J/m²."]}, "run_times": {"this_property": ["The learned potential PET-OMat, first guess at the structure, which DFT may not use (6 atoms): 7 s on 4 vCPUs (AMD EPYC).", "The learned potential PET-OMat, screening and relaxations of candidate slabs, 3 runs (at most 112 atoms): from 63 s (1 face) to 2.5 min (13 faces) on 16 vCPUs, summing to 4.9 min.", "r²SCAN relaxation in a fixed cell, 4 runs (cell with vacuum): from 15 s (12 atoms, 121 k-points, 5 steps) to 51 s (36 atoms, 25 k-points, 7 steps) on 16 vCPUs (AMD EPYC), summing to 2.6 min.", "r²SCAN single point, 7 runs: from 16 s (12 atoms, 256 k-points, cell with vacuum) to 59 s (36 atoms, 56 k-points, cell with vacuum) on 16 vCPUs (AMD EPYC), summing to 4.4 min.", "Together these used 3.2 vCPU-hours.", "These runs were for 4 cuts of its faces together."]}}